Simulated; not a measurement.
{"formula": "Ta2NbBe9", "space_group": "R-3m", "property": "optical response and colour of a metal", "method": {"name": "r²SCAN", "program": "dft", "known_error": "In our tests on 21 metals, its reflectance near 633 nm missed the measured one by 4 percentage points in the median, but by 19 to 28 in copper, TiN and AuAl₂, and in an earlier test by 38 in VN."}, "notes": ["The spectrum is that of independent particles, without local fields or spin–orbit coupling. The free electrons' damping isn't calculated, but taken as 0.1 eV. The transitions between bands are smeared by 0.1 eV, and their lifetimes, which would smooth peaks and dips, are left out.", "A reflectance is a flat surface's at normal incidence, and the colour is that of its mirror reflection in daylight. They and ε are means over polarisations. The film is free-standing and has that mean ε, and the sunlight is AM1.5G. The sphere is far smaller than the wavelength, and a value for a range is a mean over photon energy. The dip is the lowest clear local minimum from 390 to 750 nm, and its place is only rough.", "The lowest plasmon is taken as the first energy at which ε₁ rises through zero with an ε₂ under 2, or under 5 if that zero is sharp. The strongest peak of energy loss can lie far higher. Over 8 eV ε₁ often grazes zero, so the plasmon can be many eV wide, and another zero could have counted. Its energy hasn't been tested against measurement."], "structure": {"cell": {"a": 4.553, "c": 20.917}, "sites": [["Ta", "6c", 0, 0, 0.1399], ["Nb", "3a", 0, 0, 0], ["Be", "3b", 0, 0, 0.5], ["Be", "6c", 0, 0, 0.3345], ["Be", "18h", 0.1635, 0.8365, 0.2516]], "relaxed_in": "r²SCAN", "starting_structure": "a calculated one from the Open Quantum Materials Database"}, "values": {"unscreened_plasma_energy_of_free_electrons_eV": 3.47, "least_unscreened_plasma_energy_over_polarisations_eV": 3.04, "polarisation_of_plasmon_and_onset": "across c", "lowest_plasmon_eV": 20.38, "interband_onset_eV": null, "reflectance_percent": {"450 nm": 47, "550 nm": 49, "633 nm": 54, "650 nm": 55}, "permittivity_at_633_nm": {"ε1": -0.23, "ε2": 20}, "dip_in_reflectance": {"wavelength_nm": 460, "reflectance_percent": 47}, "interband_ε2": {"0.5 eV": 50, "0.75 eV": 56, "1 eV": 36, "1.25 eV": 29, "1.5 eV": 28, "2 eV": 19, "3 eV": 18, "5 eV": 8.1}, "plasmonic_quality_−ε1/ε2_at_633_nm": 0.01, "colour_CIELAB": {"L*": 76, "a*": 2, "b*": 2, "C*": 3}, "sunlight_absorbed_by_an_opaque_piece_percent": 44, "daylight_through_a_10_nm_film_percent": 25, "width_of_hyperbolic_range_eV": 0.0, "absorption_of_a_small_sphere_in_water_um2_per_um3": {"400 to 700 nm": 13, "700 to 1350 nm": 4.9}, "mean_interband_ε2_from_800_to_2500_nm": 40}, "ground_state": {"method": "r²SCAN", "program": "dft", "energy_above_hull_meV_per_atom": 0, "magnetic_order": "none"}, "notes_on_the_results": {"notes": ["The free electrons' plasma energy is 3.47 eV (3.7 across c and 3.0 along c). The plasmon is given for light polarised across c, where the crystal conducts best. That polarisation's ε₁ first rises through zero at 0.53 eV, but with an ε₂ of 60 that is too damped to count as a plasmon. The lowest zero that is sharp, or has little loss, is the plasmon at 20.38 eV.", "For light polarised across c, the ε₂ of the transitions between bands is already over 1 at 0.3 eV, the lowest energy that is looked at, so no onset is given. A clear window, in which it stays under 1 just above the plasmon, is looked for only where the plasmon lies under 5 eV.", "At 633 nm, by axis, ε is 0.75 + 18i across c and −2.2 + 23i along c. Depending on the polarisation, it reflects 52% across c and 58% along c, a contrast of 6 points.", "The absorption of a small sphere of it in water has no strong, clear peak between 0.5 and 5 eV, but rises to 65 μm² per μm³ by 5 eV. The sphere's plasmon needs ε₁ near −3.5 and a small ε₂.", "From 6.65 eV to 7.31 eV, ε₁ is negative for one polarisation and positive for another, and that is the widest of several such stretches. But to count as hyperbolic it has to be larger in size than ε₂ in both, and no such range is 0.05 eV wide. Within that stretch it comes nearest at 7.16 eV, where ε is 0.29 + 6.6i across c and −2.0 + 5.2i along c."]}, "run_times": {"this_property": ["r²SCAN single point with independent-particle optics (12 atoms, 500 k-points, 87 bands, k·p interpolation between the k-points): 36 s on 4 vCPUs (AMD EPYC)."]}}